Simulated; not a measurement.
{"formula": "MgNiRuGa", "space_group": "Pmmm", "property": "orbital make-up of the electronic states", "method": {"name": "r²SCAN, with Löwdin's projections of the states", "program": "our DFT code", "known_error": "In our tests on 61 crystals, our DFT code and VASP agreed within 0.05 eV on a centre and 1 point on a share nine times in ten, but another choice of orbitals often changes a share by 10 to 60% of itself, and typically moves a centre by 0.1 eV, or by 0.3 for an early metal's d and 0.7 for a metal's p."}, "notes": ["Our DFT code projects the states on free atoms' orbitals, made orthogonal by Löwdin's method, and our own script averages over energy, so counts and shares are approximate.", "A shell's centre is the mean energy of the middle 80% of its filled states, over all its element's atoms, and its marks are the means around their 10% and 90% points. Its count includes its share of the bonds, so a formally empty shell has one too.", "Energies are from the Fermi level, and states are counted down to −12 eV, or −17 for Ga 4s and Ga 4p. A shell may have gaps between its marks, so its centre is a mean and needn't be a level. Weight in a distant band can pull a mark far out, and the centre too.", "Densities of states are of both spins, and are converged to about 5%, except beside narrow peaks and in dips. Those at the Fermi level are averaged over about 0.1 eV, so beside a steep edge they take in its tail.", "The rest of the states lies in shells that aren't named, such as most elements' outer s, or in no orbital, as between the atoms. Most metals' empty p shells aren't projected on, so their neighbours' counts and shares take in part of that weight."], "structure": {"cell": {"a": 3.163, "b": 4.053, "c": 4.158}, "sites": [["Mg", "1a", 0, 0, 0], ["Ni", "1f", 0.5, 0.5, 0], ["Ru", "1d", 0.5, 0, 0.5], ["Ga", "1g", 0, 0.5, 0.5]], "relaxed_in": "r²SCAN", "starting_structure": "a calculated one from the Alexandria database"}, "values": {"filled_shells": {"Ni 3d": {"electrons_per_atom": 9.0, "centre_eV": -1.38, "lower_mark_eV": -2.8, "upper_mark_eV": -0.5}, "Ru 4d": {"electrons_per_atom": 7.8, "centre_eV": -1.89, "lower_mark_eV": -4.0, "upper_mark_eV": -0.5}, "Ga 4s": {"electrons_per_atom": 1.2, "centre_eV": -7.04, "lower_mark_eV": -8.9, "upper_mark_eV": -3.7}, "Ga 4p": {"electrons_per_atom": 2.5, "centre_eV": -3.43, "lower_mark_eV": -6.3, "upper_mark_eV": -1.1}}, "states_at_the_fermi_level_per_eV_per_atom": 0.35, "mean_states_per_eV_per_atom_in_ranges_from_the_fermi_level": {"−1.5 to 0 eV": 1.63, "−0.3 to 0 eV": 0.6, "0 to 0.3 eV": 0.29, "0 to 1.5 eV": 0.3}, "shares_at_the_fermi_level_percent": {"Ru 4d": 49, "Ni 3d": 23, "Ga 4p": 11, "Ga 4s": 1, "the rest": 15}, "states_at_the_fermi_level_per_eV_per_atom_of_its_element": {"Ni 3d": 0.33, "Ru 4d": 0.69, "Ga 4s": 0.018, "Ga 4p": 0.16}}, "ground_state": {"method": "r²SCAN", "program": "our DFT code", "energy_above_hull_meV_per_atom": 30, "magnetic_order": "none"}, "notes_on_the_results": {"notes": ["Within 1.5 eV of the Fermi level the density of states, per eV and atom and averaged over about 0.1 eV, is highest (2.57) at −0.90 eV. It stays above half of that from −1.63 to −0.33 eV, which reaches beyond those 1.5 eV. Within 1.5 eV of the Fermi level it is lowest (0.18) at +0.80 eV."]}, "run_times": {"this_property": ["Our DFT code, r²SCAN single point with density of states (4 atoms, 891 k-points, 5,376-point k-mesh for the density of states): 40 s on 4 vCPUs (AMD EPYC)."]}}